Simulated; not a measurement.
{"formula": "ScCo2Al", "space_group": "P4/mmm", "property": "magnetocrystalline anisotropy and orbital moments", "method": {"name": "r²SCAN with spin–orbit coupling, in the projected form, by second variation, summed by tetrahedra, without the spins' canting", "program": "dft", "known_error": "On 20 ferromagnetic metals in our tests, given their measured structures and orders, it had the measured easy direction for 16 and the anisotropy constant within a factor of two for 10, but another order can reverse its sign. r²SCAN has no unique form for spins that can tilt. On 60 random magnets with small cells, in the DFT code but with smearing, older PAW data and coarser k-meshes, the spin–orbit part in its multicollinear form, which we trust less, differed from the projected form's by a median of 21%, and had the other sign for 6."}, "notes": ["In the calculated order, spins are opposed in all of the Co–Co pairs at 2.97 Å and in none at 2.99 Å. The real crystal's pattern can be another.", "The anisotropy is for 0 K, and includes the dipolar energy. We haven't tested the orbital moments against measurements.", "The remaining notes are on the crystal's structure and ground state.", "r²SCAN puts the magnetic metals Cr, Fe and Co too low in energy beside many of their compounds, so one that has been made can seem unstable, most of all where that element is among its competing phases.", "r²SCAN can give a metal moments that are too large, or that the real one lacks, and can choose the wrong order."], "caution": "The crystal's structure or ground state is in some doubt; see the notes after the results.", "values": {"anisotropy_constant_MJ_per_m3": -0.59, "anisotropy_energy_meV_per_magnetic_atom": -0.098, "easy_plane_at_right_angles_to": "c", "direction_is_clear_of_the_k_point_error": true, "orbital_moments_μB": {"spins along c": {"Co": 0.037}, "spins along a": {"Co": 0.043}}}, "structure": {"cell": {"a": 4.228, "c": 2.974}, "sites": [["Sc", "1a", 0, 0, 0], ["Co", "2e", 0, 0.5, 0.5], ["Al", "1c", 0.5, 0.5, 0]], "relaxed_in": "r²SCAN", "starting_structure": "a calculated one from the Open Quantum Materials Database"}, "ground_state": {"method": "r²SCAN", "program": "dft", "energy_above_hull_meV_per_atom": 56, "magnetic_order": "antiferromagnetic"}, "notes_on_the_results": {"notes": ["Spin–orbit coupling is added to the collinear state by second variation. In r²SCAN the spin moments within atomic spheres are Co ±1.00 μB.", "The spins lie in the plane at right angles to c. Along c they cost 0.098 meV per magnetic atom more, so K = −0.59 MJ/m³, to within about 0.02 from the k-points and how they are summed.", "In meV per magnetic atom, the energy along a less that along c is made of −0.089 from spin–orbit coupling in second variation with smearing, −0.002 from removing the smearing and −0.006 from the dipolar fields between the atoms (without a sample's shape). Half the change in each element's spin–orbit energy is Sc +0.010, Co −0.100, Al +0.001. That splits what two elements cause together equally between them, and would add up to the first part if second order were exact.", "Orbital moments are means over a site's atoms, projected on orthogonalised (Löwdin) atomic orbitals, in second variation, and positive where parallel to the atom's spin.", "The dipolar part is summed over the spin density of the run without spin–orbit coupling. It leaves out each atom's field on itself, taking an atom to be all the points that lie nearest to it. With touching spheres as the atoms, it would be −0.005 meV per magnetic atom, in place of −0.006.", "In its projected form, r²SCAN sees the spin density only along the direction that is being tested, so a tilt of the spins away from that direction has no exchange field. Symmetry lets the spins cant when they lie along some of these directions. The projected form leaves out the energy of that canting, which can exceed the whole anisotropy, and reverse its sign.", "The finest k-mesh has 4,536 points. The directions' energies are summed on it by tetrahedra, which have no smearing but converge more slowly with the k-mesh. The density, the spin and orbital moments and the elements' shares have a Gaussian smearing of 0.1 eV. The PAW data and the cutoff, of 561 eV, are the defaults of the DFT code.", "The remaining notes are on the crystal's structure and ground state.", "Another structure of this formula, one from the Materials Project in space group Fm-3m, lies 51 meV per atom below the crystal."]}, "run_times": {"this_property": ["r²SCAN single point (8 atoms, 567 k-points, spin-polarised): 32 s on 4 vCPUs (Intel Xeon).", "NumPy and SciPy, dipolar sum over the spin density: 4 s on 4 vCPUs (Intel Xeon).", "r²SCAN single point with force-theorem magnetic anisotropy, continued from the converged state (8 atoms, 567 k-points, 4,536-point k-mesh for the non-self-consistent bands, spin-polarised): 3.9 min on 4 vCPUs (Intel Xeon).", "Together these used 18 vCPU-minutes."]}}